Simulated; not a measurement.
{"formula": "NaGdMgWO6", "space_group": "P2_1", "property": "electric field gradients and quadrupole couplings", "method": {"name": "r²SCAN", "program": "dft", "known_error": "In our tests on 74 crystals, none a known magnet or with a U, 83 quadrupole couplings lay typically 10% from the measured ones, but small ones can be far off, and in four salts with nearly degenerate d orbitals Fe's Mössbauer splittings were mostly 1.6 to 3 times too large."}, "notes": ["The gradients are for atoms at rest. Vzz is the tensor's principal value of largest size. A coupling is the size of eQVzz/h, for the isotope's tabulated quadrupole moment Q (Stone, IAEA, INDC(NDS)-0833, 2021). A site's number counts its element's sites in the structure's order.", "Spin–orbit coupling is left out, which can move the gradients at and beside Gd and W. In our tests it moved some heavy elements' by next to nothing, and Bi's in Bi₂Se₃ by over half.", "The gradient at Gd is less sure than the known error says: in our tests on three metals, Gd's was 0.4 to 1.6 times the measured one.", "We haven't compared a gradient at W with measurement, so the known error doesn't cover it.", "The gradients are those of the magnetic state, whose order, uneven filling of the orbitals or slight distortion can give a site a gradient or an asymmetry that the structure's symmetry forbids. Where it makes a site's atoms differ, the largest is given. An NQR line leaves out the hyperfine field of that order, which would split it.", "The remaining notes are on the crystal's structure and ground state.", "In a wide-gap oxide of Ti, V, Nb, Ta, Mo or W, the gap in r²SCAN is typically 0 to 15% below the measured edge of absorption, by our tests.", "r²SCAN can choose the wrong magnetic order, or give one to a crystal that really has none."], "caution": "Some of these results are doubtful; see the notes after them.", "values": {"sites": {"Na": {"Vzz_1e21_V_per_m2": -0.7, "asymmetry": 0.73, "Vzz_axis": "at 46° to its shortest bond (to O)", "isotope": "23Na", "quadrupole_coupling_size_MHz": 1.75, "highest_NQR_line_MHz": 0.949}, "Gd": {"Vzz_1e21_V_per_m2": -11.5, "asymmetry": 0.09, "isotope": "155Gd", "quadrupole_coupling_size_MHz": 352, "highest_NQR_line_MHz": 176}, "Mg": {"Vzz_1e21_V_per_m2": 0.22, "asymmetry": 0.66, "isotope": "25Mg", "quadrupole_coupling_size_MHz": 1.04, "highest_NQR_line_MHz": 0.291}, "W": {"Vzz_1e21_V_per_m2": 7.72, "asymmetry": 0.41}, "O1": {"Vzz_1e21_V_per_m2": 1.06, "asymmetry": 0.83, "isotope": "17O", "quadrupole_coupling_size_MHz": 0.656, "highest_NQR_line_MHz": 0.178}, "O2": {"Vzz_1e21_V_per_m2": 1.97, "asymmetry": 0.58, "isotope": "17O", "quadrupole_coupling_size_MHz": 1.22, "highest_NQR_line_MHz": 0.346}, "O3": {"Vzz_1e21_V_per_m2": 2.32, "asymmetry": 0.66, "isotope": "17O", "quadrupole_coupling_size_MHz": 1.44, "highest_NQR_line_MHz": 0.402}, "O4": {"Vzz_1e21_V_per_m2": -0.67, "asymmetry": 0.63, "isotope": "17O", "quadrupole_coupling_size_MHz": 0.417, "highest_NQR_line_MHz": 0.117}, "O5": {"Vzz_1e21_V_per_m2": 2.3, "asymmetry": 0.65, "isotope": "17O", "quadrupole_coupling_size_MHz": 1.42, "highest_NQR_line_MHz": 0.398}, "O6": {"Vzz_1e21_V_per_m2": 2.61, "asymmetry": 0.66, "isotope": "17O", "quadrupole_coupling_size_MHz": 1.61, "highest_NQR_line_MHz": 0.452}}}, "structure": {"cell": {"a": 5.378, "b": 5.506, "c": 7.813, "beta": 90.31}, "sites": [["Na", "2a", 0.2467, 0, 0.001], ["Gd", "2a", 0.2618, 0.0876, 0.5005], ["Mg", "2a", 0.2504, 0.5377, 0.7537], ["W", "2a", 0.2409, 0.5318, 0.2348], ["O", "2a", 0.0465, 0.217, 0.7784], ["O", "2a", 0.0699, 0.2359, 0.2174], ["O", "2a", 0.1552, 0.5037, 0.4949], ["O", "2a", 0.3272, 0.5586, 0.011], ["O", "2a", 0.4466, 0.8073, 0.3087], ["O", "2a", 0.4699, 0.8311, 0.6914]], "relaxed_in": "r²SCAN", "starting_structure": "a calculated one from the Open Quantum Materials Database"}, "ground_state": {"method": "r²SCAN", "program": "dft", "energy_above_hull_meV_per_atom": 0, "magnetic_order": "antiferromagnetic"}, "notes_on_the_results": {"notes": ["Where the asymmetry is near 1, Vzz's sign and axis say little."]}, "run_times": {"this_property": ["r²SCAN single point with electric field gradients (20 atoms, 168 k-points, spin-polarised): 90 s on 16 vCPUs (AMD EPYC)."]}}